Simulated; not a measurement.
{"subject": "A step of wet etching: the Ge–H bond of GeF₃–H, attacked in water by F⁻, with 3 further water molecules", "context": "The molecule can be a dissolved product of etching. The etchant is met in ammonium fluoride and buffered HF. Clusters and etchants are crossed systematically, so this needn't be a workable etch, and one step's rate isn't a film's etch rate.", "cluster_smiles": "[F][Ge:1]([F])([F])[H:2]", "etchant_smiles": "[F-:3]", "numbered_atoms": "1 is the centre, 2 leaves it, and 3 or an atom like it attacks. Protons on N, O, S and halogens are free to move, so the names are of the starting forms.", "total_charge": -1, "method": {"search": "A learned potential (OrbMol-v2), with a correction for the solvent that we fitted to DFT, searched at random for the complexes, intermediates and saddles, with protons passing directly or by way of the other molecules. It kept only paths on which the named etchant breaks the named bond, though a water may bind the centre too, and which leave the cluster's other bonds whole. So an attack by another of the molecules, on another bond or on a capping group may be faster. Most of that search ran on a quicker network that we taught to copy the potential, which then refined the lowest. All structures are closed shells, so no path by way of radicals, or of the solid's own electrons and holes, was searched.", "structures_and_vibrations": "B3LYP-D4 in PySCF, in a C-PCM continuum of water with SMD's radii (but at least 2 Å for metals), then converged the lowest candidates, followed each saddle downhill to both its ends by relaxations in short steps, and gave the vibrations, by differences of its forces. Its basis is def2-SVP on H to F, and def2-TZVP on heavier atoms without the main groups' f functions, with diffuse functions on N, chalcogens and halogens. Every structure, vibration and energy here is from DFT or beyond. ", "energies": "Final energies are single points by PySCF, in the def2-TZVPD basis with density fitting, in SMD's continuum of water at 25 °C, with SMD18's radii for Br and I and at least 2 Å for each metal. Elements past Kr have def2's scalar-relativistic core potentials, and there is no other relativity, no spin–orbit coupling and no counterpoise correction. The second continuum is C-PCM, with 1.2 times the van der Waals radii (1.32 Å for H, and at least 2.4 Å for metals) and no surface tensions. The values in a vacuum are on the same structures. There most ions with two or more negative charges don't bind their last electrons, which only the basis holds in. CCSD(T) is a composite estimate of its basis limit in a vacuum, with ωB97M-V's solvation energy added: Hartree–Fock in quadruple zeta, MP2's correlation extrapolated from triple and quadruple zeta (both by PySCF), and Psi4's DLPNO-CCSD(T) less its local MP2 in triple zeta, with its normal cut-offs, but for a tight one on pairs and looser ones on triples. The bases are jun-cc-pV(n+d)Z for H, B to F and Al to Cl, cc-pwCVnZ for the d block, and aug-cc-pwCVnZ less its highest diffuse shell for the heavier p block, with core potentials from Cu on. The d block's outer cores and the heavier p block's d shells are correlated, and other cores are frozen. On 14 small reactions of ours, the local approximation was 0.014 eV (0.6% of their mean size) from canonical CCSD(T) on average, and at most 0.04 eV (3%), and bound every complex a little too weakly.", "charges_and_bond_orders": "Charges, Wiberg's bond orders (both in intrinsic atomic orbitals) and frontier levels are ωB97M-V's in SMD. Atoms are numbered by their lines in that point's own structure, and angles are in degrees.", "free_energies": "A free energy adds to each method's energy the zero-point and thermal terms of a rigid rotor and harmonic oscillator, with Grimme's free-rotor entropy for soft modes, at 1 mol/L. Each state is the lowest arrangement that was found for it, with no symmetry number or entropy of conformers, so values are for one bond. Changes of conformer and of hydrogen bonds, the moves of protons away from an intermediate's centre or within the reactants' and products' complexes, and a metal's uptake of water are all taken to be fast.", "barriers_and_rates": "The barrier is the largest rise in free energy along the path, from the separate reactants, their complex, or any intermediate that is reached before that rise's top. B3LYP-D4, with estimated thermal terms, judges which minima off the path are so reached. But where such a minimum seemed deep enough to raise the barrier, and its way in lay within about 30 kJ/mol of that top, ωB97M-V at 25 °C settles it for all methods. Every method's barrier is along the path that is lowest by ωB97M-V, which needn't be its own lowest. Rates are Eyring's, with no tunnelling or recrossing. The continuum is that of pure water at 25 °C at every temperature, which is a rough stand-in for a hot or concentrated bath, and its own entropy is counted in the energy. Bringing molecules together costs a gas's entropy here, so a barrier from the separate reactants probably grows too fast with temperature, by roughly 15 kJ/mol in 100 K, and these rates give no reliable activation energy."}, "known_errors": "These calculations missed their check against measurements, in every method. On 31 measured rates of molecules in water, ωB97M-V's barriers are 13 kJ/mol (17%) off on average, which is over a hundredfold in rate. It orders 49 of 53 clearly different pairs of molecules' rates rightly, but its differences are about as far off as the measured ones are large. Against 19 etch rates of Si, Ge and their compounds, each taken as one site's barrier, it's 27 kJ/mol (30%) off, and orders only 16 of 21 clear pairs rightly, so it doesn't predict selectivities. Its 22 activation energies are 30 kJ/mol (51%) too low on average. No molecule tested an oxidation, fluoride's attack on Si, or any bond of Si or Ge but Si–O, and nothing tested HfO₂, ZrO₂, a low-k film or any III–V compound but AlN. For bonds of Ge, ωB97M-V rightly makes SiGe slower than Si in TMAH, but with a barrier 40 kJ/mol (46%) too high. That of Ge in H₂O₂ is 57 (83%) too high, which wrongly makes it slower than Si there, though it really etches far faster. In our own tests, three new searches in place of the one, with an earlier and less thorough way of following them up, moved 102 barriers by 4 kJ/mol (6%) on average, 13 of them by over 10, and by at most 26. Converging and vibrating the structures again in a triple-zeta basis on every atom moved 21 smaller cases' barriers by 1.2 kJ/mol (1.4%) on average, and by at most 4. The forces leave out the grid's response. Adding it, on a finer grid, moved 34 structures' free energies by 0.3 kJ/mol on average (0.4% of a typical barrier), and by at most 3.", "separate_reactants": {"about": "The zero of every level is the cluster alone at 1 mol/L, and the etchant together with its waters at 1 mol/L, each in the continuum.", "cluster": {"centre": "Ge2", "centre's_charge": 1.72, "centre's_neighbours": [{"atoms": "Ge2–H5", "group": "H, which leaves", "length_ang": 1.51, "bond_order": 0.9, "charge": -0.04}, {"atoms": "Ge2–F1", "group": "F", "length_ang": 1.747, "bond_order": 0.66, "charge": -0.56, "hydrogen_bonds_accepted": 0, "angle_from_the_leaving_atom": 115}, {"atoms": "Ge2–F3", "group": "F", "length_ang": 1.747, "bond_order": 0.66, "charge": -0.56, "hydrogen_bonds_accepted": 0, "angle_from_the_leaving_atom": 116}, {"atoms": "Ge2–F4", "group": "F", "length_ang": 1.747, "bond_order": 0.66, "charge": -0.56, "hydrogen_bonds_accepted": 0, "angle_from_the_leaving_atom": 115}], "highest_filled_eV": -13.341, "lowest_empty_eV": 0.896}, "etchant_with_its_waters": {"molecules": "F⁻ + 3 H₂O", "highest_filled_eV": -11.043, "imaginary_modes_counted_as_real_per_cm": ["44i"]}}, "mechanism": "associative: the centre takes a new group, and the bond breaks afterwards", "lowest_path_found": [{"point": "the reactants' complex", "molecules": "GeHF₃ + F⁻ + 3 H₂O", "free_energy_at_25_C_kJ_per_mol": {"ωB97M-V": 32.9, "PBE0-D3(BJ)": 29.1, "r²SCAN-D4": 27.2, "LC-ωPBE-D3(BJ)": 34.2, "CCSD(T)": 32.6, "ωB97M-V in C-PCM": 39.3}, "energy_without_thermal_terms_by_ωB97M-V_kJ_per_mol": -12.9, "centre": "Ge2", "centre's_charge": 1.61, "centre's_neighbours": [{"atoms": "Ge2–H5", "group": "H, which leaves", "length_ang": 1.551, "bond_order": 0.84, "charge": 0.03}, {"atoms": "Ge2–F1", "group": "F", "length_ang": 1.763, "bond_order": 0.64, "charge": -0.57, "hydrogen_bonds_accepted": 0, "angle_from_the_leaving_atom": 117}, {"atoms": "Ge2–F3", "group": "F", "length_ang": 1.763, "bond_order": 0.64, "charge": -0.57, "hydrogen_bonds_accepted": 0, "angle_from_the_leaving_atom": 117}, {"atoms": "Ge2–F4", "group": "F", "length_ang": 1.763, "bond_order": 0.64, "charge": -0.57, "hydrogen_bonds_accepted": 0, "angle_from_the_leaving_atom": 117}]}, {"point": "held point 1", "what": "No lower saddle was found for this part, in which Ge2–O7 forms and H11 moves from O7 to F6. In its place this is the structure relaxed with Ge2–O7 held apart, from which DFT falls to the bonded side when it's let go.", "force_left_on_that_bond_eV_per_ang": 0.05, "free_energy_at_25_C_kJ_per_mol": {"ωB97M-V": 53.0, "PBE0-D3(BJ)": 52.4, "r²SCAN-D4": 48.8, "LC-ωPBE-D3(BJ)": 55.8, "CCSD(T)": 56.4, "ωB97M-V in C-PCM": 48.6}, "energy_without_thermal_terms_by_ωB97M-V_kJ_per_mol": -9.8, "centre": "Ge2", "centre's_charge": 1.69, "centre's_neighbours": [{"atoms": "Ge2–H5", "group": "H, which leaves", "length_ang": 1.512, "bond_order": 0.89, "charge": -0.03}, {"atoms": "Ge2–F1", "group": "F", "length_ang": 1.749, "bond_order": 0.66, "charge": -0.56, "hydrogen_bonds_accepted": 0, "angle_from_the_leaving_atom": 116}, {"atoms": "Ge2–F3", "group": "F", "length_ang": 1.749, "bond_order": 0.66, "charge": -0.56, "hydrogen_bonds_accepted": 0, "angle_from_the_leaving_atom": 116}, {"atoms": "Ge2–F4", "group": "F", "length_ang": 1.751, "bond_order": 0.66, "charge": -0.56, "hydrogen_bonds_accepted": 0, "angle_from_the_leaving_atom": 115}, {"atoms": "Ge2–O7", "group": "OH₂", "length_ang": 3.458, "bond_order": 0, "charge": -0.82, "hydrogen_bonds_accepted": 1, "angle_from_the_leaving_atom": 70}]}, {"point": "intermediate 1", "what": "an adduct", "molecules": "GeH₂OF₃⁻ + HF + 2 H₂O", "free_energy_at_25_C_kJ_per_mol": {"ωB97M-V": -16.1, "PBE0-D3(BJ)": -17.0, "r²SCAN-D4": -23.6, "LC-ωPBE-D3(BJ)": -12.4, "CCSD(T)": -6.2, "ωB97M-V in C-PCM": -39.3}, "energy_without_thermal_terms_by_ωB97M-V_kJ_per_mol": -84.8, "centre": "Ge2", "centre's_charge": 1.59, "centre's_neighbours": [{"atoms": "Ge2–H5", "group": "H, which leaves", "length_ang": 1.523, "bond_order": 0.87, "charge": -0.12}, {"atoms": "Ge2–F1", "group": "F", "length_ang": 1.79, "bond_order": 0.59, "charge": -0.6, "hydrogen_bonds_accepted": 0, "angle_from_the_leaving_atom": 120}, {"atoms": "Ge2–F3", "group": "F", "length_ang": 1.894, "bond_order": 0.45, "charge": -0.63, "hydrogen_bonds_accepted": 1, "angle_from_the_leaving_atom": 91}, {"atoms": "Ge2–F4", "group": "F", "length_ang": 1.869, "bond_order": 0.48, "charge": -0.66, "hydrogen_bonds_accepted": 0, "angle_from_the_leaving_atom": 93}, {"atoms": "Ge2–O7", "group": "OH", "length_ang": 1.808, "bond_order": 0.72, "charge": -0.84, "hydrogen_bonds_accepted": 1, "angle_from_the_leaving_atom": 127}], "imaginary_modes_counted_as_real_per_cm": ["12i"]}, {"point": "saddle 1", "what": "Between the two ends of its descents, Ge2–F6 forms, Ge2–H5 breaks, H11 moves from F6 to O8, H12 moves from O8 to O9 and H15 moves from O9 to H5.", "unstable_mode_per_cm": "552i", "that_mode_mostly_changes": ["O9–H15", "H5–H15"], "free_energy_at_25_C_kJ_per_mol": {"ωB97M-V": 70.8, "PBE0-D3(BJ)": 69.5, "r²SCAN-D4": 41.5, "LC-ωPBE-D3(BJ)": 78.2, "CCSD(T)": 98.0, "ωB97M-V in C-PCM": 57.1}, "energy_without_thermal_terms_by_ωB97M-V_kJ_per_mol": 2.0, "centre": "Ge2", "centre's_charge": 1.77, "centre's_neighbours": [{"atoms": "Ge2–H5", "group": "H₂, which leaves", "length_ang": 1.773, "bond_order": 0.33, "charge": -0.17}, {"atoms": "Ge2–F1", "group": "F", "length_ang": 1.823, "bond_order": 0.52, "charge": -0.63, "hydrogen_bonds_accepted": 0, "angle_from_the_leaving_atom": 90}, {"atoms": "Ge2–F3", "group": "F", "length_ang": 1.834, "bond_order": 0.51, "charge": -0.64, "hydrogen_bonds_accepted": 0, "angle_from_the_leaving_atom": 82}, {"atoms": "Ge2–F4", "group": "F", "length_ang": 1.835, "bond_order": 0.51, "charge": -0.64, "hydrogen_bonds_accepted": 0, "angle_from_the_leaving_atom": 82}, {"atoms": "Ge2–F6", "group": "F", "length_ang": 1.86, "bond_order": 0.47, "charge": -0.61, "hydrogen_bonds_accepted": 1, "angle_from_the_leaving_atom": 86}, {"atoms": "Ge2–O7", "group": "OH", "length_ang": 1.819, "bond_order": 0.69, "charge": -0.91, "hydrogen_bonds_accepted": 0, "angle_from_the_leaving_atom": 177}], "other_changing_bonds": [{"atoms": "H5–H15", "length_ang": 0.91, "bond_order": 0.51}, {"atoms": "O9–H15", "length_ang": 1.379, "bond_order": 0.29}]}, {"point": "the products' complex", "molecules": "GeH₃O₂F₄⁻ + H₂ + H₂O", "free_energy_at_25_C_kJ_per_mol": {"ωB97M-V": -58.0, "PBE0-D3(BJ)": -41.3, "r²SCAN-D4": -70.9, "LC-ωPBE-D3(BJ)": -46.5, "CCSD(T)": -34.8, "ωB97M-V in C-PCM": -80.0}, "energy_without_thermal_terms_by_ωB97M-V_kJ_per_mol": -110.3, "centre": "Ge2", "centre's_charge": 1.84, "centre's_neighbours": [{"atoms": "Ge2–H5", "group": "H₂, which leaves", "length_ang": 3.717, "bond_order": 0, "charge": -0.0}, {"atoms": "Ge2–F1", "group": "F", "length_ang": 1.824, "bond_order": 0.52, "charge": -0.64, "hydrogen_bonds_accepted": 0}, {"atoms": "Ge2–F3", "group": "F", "length_ang": 1.829, "bond_order": 0.51, "charge": -0.64, "hydrogen_bonds_accepted": 0}, {"atoms": "Ge2–F4", "group": "F", "length_ang": 1.822, "bond_order": 0.53, "charge": -0.63, "hydrogen_bonds_accepted": 0}, {"atoms": "Ge2–F6", "group": "F", "length_ang": 1.817, "bond_order": 0.53, "charge": -0.63, "hydrogen_bonds_accepted": 0}, {"atoms": "Ge2–O7", "group": "OH₂", "length_ang": 2.07, "bond_order": 0.35, "charge": -0.69, "hydrogen_bonds_accepted": 0}, {"atoms": "Ge2–O8", "group": "OH", "length_ang": 1.848, "bond_order": 0.63, "charge": -0.88, "hydrogen_bonds_accepted": 1}]}], "barrier": {"at_25_C_kJ_per_mol": {"ωB97M-V": 98.0, "PBE0-D3(BJ)": 91.8, "r²SCAN-D4": 80.8, "LC-ωPBE-D3(BJ)": 96.3, "CCSD(T)": 114.6, "ωB97M-V in C-PCM": 98.7}, "range_over_the_methods_kJ_per_mol": 33.8, "that_range_as_percent_of_ωB97M-V's_barrier": 35, "by_ωB97M-V_it_runs": "from intermediate 3, a side well that is reached more easily than that top, to saddle 1", "its_parts_by_ωB97M-V_kJ_per_mol": {"energy_in_a_vacuum": 165.3, "the_continuum": -66.7, "zero_point_energy": -6.8, "thermal_enthalpy": -4.5, "minus_T_times_entropy": 10.6}, "the_same_rise_by_the_structures'_B3LYP-D4_kJ_per_mol": 105.3}, "rates": [{"celsius": 25, "barrier_by_ωB97M-V_kJ_per_mol": 98.0, "log10_of_the_rate_per_second_with_1_mol_per_L_of_etchant": {"ωB97M-V": -4.4, "PBE0-D3(BJ)": -3.3, "r²SCAN-D4": -1.4, "LC-ωPBE-D3(BJ)": -4.1, "CCSD(T)": -7.3, "ωB97M-V in C-PCM": -4.5}, "log10_of_the_dilute_rate_constant_from_the_separate_reactants_by_ωB97M-V_L_per_mol_s": 0.4}, {"celsius": 80, "barrier_by_ωB97M-V_kJ_per_mol": 99.5, "log10_of_the_rate_per_second_with_1_mol_per_L_of_etchant": {"ωB97M-V": -1.9, "PBE0-D3(BJ)": -0.9, "r²SCAN-D4": 0.9, "LC-ωPBE-D3(BJ)": -1.6, "CCSD(T)": -4.3, "ωB97M-V in C-PCM": -2.0}}], "another_path": {"mechanism": "associative: the centre takes a new group, and the bond breaks afterwards", "points": ["the reactants' complex", "held point 1", "intermediate 1", {"point": "saddle 2", "what": "Between the two ends of its descents, Ge2–F6 forms and H11 moves from F6 to O9.", "unstable_mode_per_cm": "172i", "that_mode_mostly_changes": ["F6–H11", "O9–H11", "Ge2–F6"], "free_energy_at_25_C_kJ_per_mol": {"ωB97M-V": 11.1, "PBE0-D3(BJ)": 14.7, "r²SCAN-D4": -2.7, "LC-ωPBE-D3(BJ)": 18.1, "CCSD(T)": 35.0, "ωB97M-V in C-PCM": 0.8}, "energy_without_thermal_terms_by_ωB97M-V_kJ_per_mol": -60.4, "note": "By ωB97M-V, with the thermal terms, it lies under a neighbouring minimum, and so is no barrier from that side.", "centre": "Ge2", "centre's_charge": 1.55, "centre's_neighbours": [{"atoms": "Ge2–H5", "group": "H, which leaves", "length_ang": 1.528, "bond_order": 0.84, "charge": -0.16}, {"atoms": "Ge2–F1", "group": "F", "length_ang": 1.862, "bond_order": 0.48, "charge": -0.67, "hydrogen_bonds_accepted": 0, "angle_from_the_leaving_atom": 93}, {"atoms": "Ge2–F3", "group": "F", "length_ang": 1.941, "bond_order": 0.41, "charge": -0.64, "hydrogen_bonds_accepted": 1, "angle_from_the_leaving_atom": 89}, {"atoms": "Ge2–F4", "group": "F", "length_ang": 1.841, "bond_order": 0.51, "charge": -0.65, "hydrogen_bonds_accepted": 0, "angle_from_the_leaving_atom": 99}, {"atoms": "Ge2–F6", "group": "F", "length_ang": 2.208, "bond_order": 0.23, "charge": -0.58, "hydrogen_bonds_accepted": 1, "angle_from_the_leaving_atom": 80}, {"atoms": "Ge2–O7", "group": "OH", "length_ang": 1.824, "bond_order": 0.7, "charge": -0.9, "hydrogen_bonds_accepted": 0, "angle_from_the_leaving_atom": 165}], "other_changing_bonds": [{"atoms": "F6–H11", "length_ang": 1.19, "bond_order": 0.36}, {"atoms": "O9–H11", "length_ang": 1.162, "bond_order": 0.46}]}, {"point": "intermediate 2", "what": "an adduct", "molecules": "GeH₂OF₄²⁻ + H₃O⁺ + H₂O", "free_energy_at_25_C_kJ_per_mol": {"ωB97M-V": 13.9, "PBE0-D3(BJ)": 18.1, "r²SCAN-D4": -0.6, "LC-ωPBE-D3(BJ)": 21.2, "CCSD(T)": 40.6, "ωB97M-V in C-PCM": 7.8}, "energy_without_thermal_terms_by_ωB97M-V_kJ_per_mol": -60.9, "centre": "Ge2", "centre's_charge": 1.55, "centre's_neighbours": [{"atoms": "Ge2–H5", "group": "H, which leaves", "length_ang": 1.535, "bond_order": 0.84, "charge": -0.18}, {"atoms": "Ge2–F1", "group": "F", "length_ang": 1.865, "bond_order": 0.47, "charge": -0.67, "hydrogen_bonds_accepted": 0, "angle_from_the_leaving_atom": 94}, {"atoms": "Ge2–F3", "group": "F", "length_ang": 1.952, "bond_order": 0.4, "charge": -0.64, "hydrogen_bonds_accepted": 1, "angle_from_the_leaving_atom": 90}, {"atoms": "Ge2–F4", "group": "F", "length_ang": 1.865, "bond_order": 0.48, "charge": -0.67, "hydrogen_bonds_accepted": 0, "angle_from_the_leaving_atom": 95}, {"atoms": "Ge2–F6", "group": "F", "length_ang": 2.049, "bond_order": 0.32, "charge": -0.6, "hydrogen_bonds_accepted": 1, "angle_from_the_leaving_atom": 85}, {"atoms": "Ge2–O7", "group": "OH", "length_ang": 1.837, "bond_order": 0.68, "charge": -0.91, "hydrogen_bonds_accepted": 0, "angle_from_the_leaving_atom": 172}]}, {"point": "saddle 3", "what": "Between the two ends of its descents, Ge2–H5 breaks, H11 moves from O7 to O9 and H15 moves from O9 to H5.", "unstable_mode_per_cm": "553i", "that_mode_mostly_changes": ["O9–H15", "H5–H15"], "free_energy_at_25_C_kJ_per_mol": {"ωB97M-V": 71.4, "PBE0-D3(BJ)": 70.1, "r²SCAN-D4": 42.0, "LC-ωPBE-D3(BJ)": 78.8, "CCSD(T)": 98.5, "ωB97M-V in C-PCM": 57.7}, "energy_without_thermal_terms_by_ωB97M-V_kJ_per_mol": 2.4, "centre": "Ge2", "centre's_charge": 1.77, "centre's_neighbours": [{"atoms": "Ge2–H5", "group": "H₂, which leaves", "length_ang": 1.772, "bond_order": 0.33, "charge": -0.18}, {"atoms": "Ge2–F1", "group": "F", "length_ang": 1.831, "bond_order": 0.51, "charge": -0.64, "hydrogen_bonds_accepted": 0, "angle_from_the_leaving_atom": 88}, {"atoms": "Ge2–F3", "group": "F", "length_ang": 1.851, "bond_order": 0.48, "charge": -0.6, "hydrogen_bonds_accepted": 1, "angle_from_the_leaving_atom": 89}, {"atoms": "Ge2–F4", "group": "F", "length_ang": 1.835, "bond_order": 0.5, "charge": -0.64, "hydrogen_bonds_accepted": 0, "angle_from_the_leaving_atom": 80}, {"atoms": "Ge2–F6", "group": "F", "length_ang": 1.834, "bond_order": 0.51, "charge": -0.64, "hydrogen_bonds_accepted": 0, "angle_from_the_leaving_atom": 84}, {"atoms": "Ge2–O8", "group": "OH", "length_ang": 1.82, "bond_order": 0.69, "charge": -0.91, "hydrogen_bonds_accepted": 0, "angle_from_the_leaving_atom": 176}], "other_changing_bonds": [{"atoms": "H5–H15", "length_ang": 0.911, "bond_order": 0.5}, {"atoms": "O9–H15", "length_ang": 1.377, "bond_order": 0.29}]}, "the products' complex"], "barrier_at_25_C_kJ_per_mol": {"ωB97M-V": 96.7, "PBE0-D3(BJ)": 87.2, "r²SCAN-D4": 82.4, "LC-ωPBE-D3(BJ)": 94.0, "CCSD(T)": 104.7, "ωB97M-V in C-PCM": 102.0}}, "a_third_path": {"mechanism": "associative: the centre takes a new group, and the bond breaks afterwards", "points": ["the reactants' complex", {"point": "held point 2", "what": "No lower saddle was found for this part, in which Ge2–F6 forms. In its place this is the structure relaxed with Ge2–F6 held apart, from which DFT falls to the bonded side when it's let go.", "force_left_on_that_bond_eV_per_ang": 0.1, "free_energy_at_25_C_kJ_per_mol": {"ωB97M-V": 34.7, "PBE0-D3(BJ)": 36.3, "r²SCAN-D4": 31.6, "LC-ωPBE-D3(BJ)": 37.4, "CCSD(T)": 36.5, "ωB97M-V in C-PCM": 38.2}, "energy_without_thermal_terms_by_ωB97M-V_kJ_per_mol": -22.0, "centre": "Ge2", "centre's_charge": 1.69, "centre's_neighbours": [{"atoms": "Ge2–H5", "group": "H, which leaves", "length_ang": 1.507, "bond_order": 0.89, "charge": -0.03}, {"atoms": "Ge2–F1", "group": "F", "length_ang": 1.75, "bond_order": 0.66, "charge": -0.56, "hydrogen_bonds_accepted": 0, "angle_from_the_leaving_atom": 114}, {"atoms": "Ge2–F3", "group": "F", "length_ang": 1.749, "bond_order": 0.66, "charge": -0.55, "hydrogen_bonds_accepted": 0, "angle_from_the_leaving_atom": 116}, {"atoms": "Ge2–F4", "group": "F", "length_ang": 1.748, "bond_order": 0.66, "charge": -0.55, "hydrogen_bonds_accepted": 0, "angle_from_the_leaving_atom": 117}, {"atoms": "Ge2–F6", "group": "F", "length_ang": 3.367, "bond_order": 0, "charge": -0.7, "hydrogen_bonds_accepted": 3, "angle_from_the_leaving_atom": 65}]}, {"point": "intermediate 3", "what": "an adduct", "molecules": "GeHF₄⁻ + 3 H₂O", "free_energy_at_25_C_kJ_per_mol": {"ωB97M-V": -27.2, "PBE0-D3(BJ)": -22.3, "r²SCAN-D4": -32.0, "LC-ωPBE-D3(BJ)": -18.1, "CCSD(T)": -16.5, "ωB97M-V in C-PCM": -41.6}, "energy_without_thermal_terms_by_ωB97M-V_kJ_per_mol": -96.6, "centre": "Ge2", "centre's_charge": 1.64, "centre's_neighbours": [{"atoms": "Ge2–H5", "group": "H, which leaves", "length_ang": 1.521, "bond_order": 0.87, "charge": -0.11}, {"atoms": "Ge2–F1", "group": "F", "length_ang": 1.84, "bond_order": 0.52, "charge": -0.65, "hydrogen_bonds_accepted": 0, "angle_from_the_leaving_atom": 95}, {"atoms": "Ge2–F3", "group": "F", "length_ang": 1.79, "bond_order": 0.59, "charge": -0.57, "hydrogen_bonds_accepted": 1, "angle_from_the_leaving_atom": 124}, {"atoms": "Ge2–F4", "group": "F", "length_ang": 1.875, "bond_order": 0.47, "charge": -0.62, "hydrogen_bonds_accepted": 1, "angle_from_the_leaving_atom": 93}, {"atoms": "Ge2–F6", "group": "F", "length_ang": 1.79, "bond_order": 0.59, "charge": -0.57, "hydrogen_bonds_accepted": 1, "angle_from_the_leaving_atom": 124}]}, {"point": "saddle 4", "what": "Between the two ends of its descents, Ge2–O7 forms.", "unstable_mode_per_cm": "64i", "that_mode_mostly_changes": ["Ge2–O7"], "free_energy_at_25_C_kJ_per_mol": {"ωB97M-V": -13.8, "PBE0-D3(BJ)": -5.9, "r²SCAN-D4": -16.5, "LC-ωPBE-D3(BJ)": -4.4, "CCSD(T)": -0.1, "ωB97M-V in C-PCM": -34.1}, "energy_without_thermal_terms_by_ωB97M-V_kJ_per_mol": -80.1, "centre": "Ge2", "centre's_charge": 1.62, "centre's_neighbours": [{"atoms": "Ge2–H5", "group": "H, which leaves", "length_ang": 1.519, "bond_order": 0.86, "charge": -0.13}, {"atoms": "Ge2–F1", "group": "F", "length_ang": 1.79, "bond_order": 0.58, "charge": -0.61, "hydrogen_bonds_accepted": 0, "angle_from_the_leaving_atom": 113}, {"atoms": "Ge2–F3", "group": "F", "length_ang": 1.85, "bond_order": 0.51, "charge": -0.65, "hydrogen_bonds_accepted": 0, "angle_from_the_leaving_atom": 93}, {"atoms": "Ge2–F4", "group": "F", "length_ang": 1.894, "bond_order": 0.45, "charge": -0.63, "hydrogen_bonds_accepted": 1, "angle_from_the_leaving_atom": 91}, {"atoms": "Ge2–F6", "group": "F", "length_ang": 1.787, "bond_order": 0.59, "charge": -0.6, "hydrogen_bonds_accepted": 0, "angle_from_the_leaving_atom": 145}, {"atoms": "Ge2–O7", "group": "OH₂", "length_ang": 2.817, "bond_order": 0.09, "charge": -0.75, "hydrogen_bonds_accepted": 1, "angle_from_the_leaving_atom": 70}]}, {"point": "intermediate 4", "what": "an adduct", "molecules": "GeH₃OF₄⁻ + 2 H₂O", "free_energy_at_25_C_kJ_per_mol": {"ωB97M-V": -25.4, "PBE0-D3(BJ)": -17.1, "r²SCAN-D4": -33.6, "LC-ωPBE-D3(BJ)": -15.2, "CCSD(T)": -3.2, "ωB97M-V in C-PCM": -44.3}, "energy_without_thermal_terms_by_ωB97M-V_kJ_per_mol": -103.5, "centre": "Ge2", "centre's_charge": 1.59, "centre's_neighbours": [{"atoms": "Ge2–H5", "group": "H, which leaves", "length_ang": 1.536, "bond_order": 0.83, "charge": -0.18}, {"atoms": "Ge2–F1", "group": "F", "length_ang": 1.837, "bond_order": 0.52, "charge": -0.65, "hydrogen_bonds_accepted": 0, "angle_from_the_leaving_atom": 99}, {"atoms": "Ge2–F3", "group": "F", "length_ang": 1.899, "bond_order": 0.44, "charge": -0.63, "hydrogen_bonds_accepted": 1, "angle_from_the_leaving_atom": 91}, {"atoms": "Ge2–F4", "group": "F", "length_ang": 1.82, "bond_order": 0.53, "charge": -0.63, "hydrogen_bonds_accepted": 0, "angle_from_the_leaving_atom": 170}, {"atoms": "Ge2–F6", "group": "F", "length_ang": 1.857, "bond_order": 0.49, "charge": -0.66, "hydrogen_bonds_accepted": 0, "angle_from_the_leaving_atom": 94}, {"atoms": "Ge2–O7", "group": "OH₂", "length_ang": 2.123, "bond_order": 0.33, "charge": -0.71, "hydrogen_bonds_accepted": 0, "angle_from_the_leaving_atom": 88}]}, {"point": "saddle 5", "what": "Between the two ends of its descents, Ge2–H5 breaks, H11 moves from O7 to O9, H12 moves from O8 to O7 and H15 moves from O9 to H5.", "unstable_mode_per_cm": "578i", "that_mode_mostly_changes": ["O9–H15", "H5–H15"], "free_energy_at_25_C_kJ_per_mol": {"ωB97M-V": 71.8, "PBE0-D3(BJ)": 68.1, "r²SCAN-D4": 40.3, "LC-ωPBE-D3(BJ)": 78.0, "CCSD(T)": 99.9, "ωB97M-V in C-PCM": 53.2}, "energy_without_thermal_terms_by_ωB97M-V_kJ_per_mol": 0.6, "centre": "Ge2", "centre's_charge": 1.77, "centre's_neighbours": [{"atoms": "Ge2–H5", "group": "H₂, which leaves", "length_ang": 1.773, "bond_order": 0.33, "charge": -0.18}, {"atoms": "Ge2–F1", "group": "F", "length_ang": 1.833, "bond_order": 0.52, "charge": -0.63, "hydrogen_bonds_accepted": 0, "angle_from_the_leaving_atom": 82}, {"atoms": "Ge2–F3", "group": "F", "length_ang": 1.826, "bond_order": 0.51, "charge": -0.64, "hydrogen_bonds_accepted": 0, "angle_from_the_leaving_atom": 91}, {"atoms": "Ge2–F4", "group": "F", "length_ang": 1.816, "bond_order": 0.54, "charge": -0.63, "hydrogen_bonds_accepted": 0, "angle_from_the_leaving_atom": 172}, {"atoms": "Ge2–F6", "group": "F", "length_ang": 1.84, "bond_order": 0.5, "charge": -0.64, "hydrogen_bonds_accepted": 0, "angle_from_the_leaving_atom": 83}, {"atoms": "Ge2–O8", "group": "OH", "length_ang": 1.853, "bond_order": 0.61, "charge": -0.87, "hydrogen_bonds_accepted": 1, "angle_from_the_leaving_atom": 92}], "other_changing_bonds": [{"atoms": "H5–H15", "length_ang": 0.917, "bond_order": 0.5}, {"atoms": "O9–H15", "length_ang": 1.364, "bond_order": 0.3}]}, "the products' complex"], "barrier_at_25_C_kJ_per_mol": {"ωB97M-V": 98.9, "PBE0-D3(BJ)": 90.4, "r²SCAN-D4": 73.9, "LC-ωPBE-D3(BJ)": 96.1, "CCSD(T)": 116.4, "ωB97M-V in C-PCM": 97.5}}, "net_reaction": {"about": "That bond's reaction with the neutral reagent, between separate molecules in the continuum with no explicit water, each at 1 mol/L but for water, which is pure. Against eight measured equilibria, ωB97M-V's net reactions are 28 kJ/mol (109%) too favourable for the four in which HF replaces a borate's OH, and 6 (47%) off on average for the rest. Against the NBS tables (Wagman et al., J. Phys. Chem. Ref. Data 11, Suppl. 2, 1982), ωB97M-V in SMD hydrates a lone HF 14 kJ/mol (43%) too weakly, and a water 4 kJ/mol (16%) too strongly, which by itself makes the side with HF too high.", "smiles": "F + [F][GeH]([F])[F] >> [F][Ge]([F])([F])[F] + [H][H]", "free_energy_at_25_C_kJ_per_mol": {"ωB97M-V": 13.6, "PBE0-D3(BJ)": 17.9, "r²SCAN-D4": 1.3, "LC-ωPBE-D3(BJ)": 16.3, "CCSD(T)": 15.8, "ωB97M-V in C-PCM": 5.4}, "energy_without_thermal_terms_by_ωB97M-V_kJ_per_mol": 18.1}, "other_saddles_or_held_points": {"about": "These are the structures' own B3LYP-D4 energies, with no thermal terms, above the reactants' complex. None is on the paths above.", "list": [{"between": ["intermediate 1", "an adduct"], "is_a_saddle": true, "energy_kJ_per_mol": -31.6, "changing_bonds_ang": ["Ge–O 2.90", "F–H 1.04", "O–H 1.35"]}]}, "starts_in_the_search": 8706, "series": ["Ge–H, with F or SiH₃ on the centre, in which what changes is the number of SiH₃ groups on the centre", "Ge–H, with F or GeH₃ on the centre, in which what changes is the number of GeH₃ groups on the centre", "GeF₃–H with each etchant"], "structures_ang": {"the separate cluster": ["F -1.230 -1.153 -0.098", "Ge -0.039 0.124 -0.067", "F 0.320 0.279 1.636", "F 1.392 -0.649 -0.704", "H -0.443 1.400 -0.766"], "the reactants' complex": ["F 1.800 2.393 -0.120", "Ge 1.605 0.653 -0.320", "F 2.953 0.054 0.645", "F 2.243 0.432 -1.949", "H 0.201 0.063 -0.026", "F -1.336 -0.558 0.278", "O -2.070 1.975 0.121", "O -0.929 -1.852 -1.989", "O -0.247 -1.435 2.517", "H -1.813 1.020 0.185", "H -1.227 2.444 0.036", "H -0.105 -1.464 -2.320", "H -1.100 -1.374 -1.137", "H -0.670 -1.114 1.680", "H 0.695 -1.238 2.401"], "held point 1": ["F 2.346 0.186 -1.635", "Ge 2.084 0.212 0.094", "F 1.776 1.904 0.410", "F 3.709 0.014 0.718", "H 1.065 -0.769 0.628", "F -0.892 -1.650 -1.568", "O -1.014 0.854 -1.302", "O -0.997 -1.961 1.009", "O -1.384 0.873 1.403", "H -1.762 1.182 -1.820", "H -0.984 -0.150 -1.462", "H -1.148 -1.037 1.294", "H -0.954 -1.889 0.012", "H -1.249 0.952 0.423", "H -0.596 1.279 1.795"], "intermediate 1": ["F -1.854 0.909 0.689", "Ge -1.170 1.372 -0.898", "F -1.301 -0.450 -1.396", "F -0.977 3.121 -0.266", "H -2.098 1.786 -2.032", "F 1.661 0.008 2.980", "O 0.627 1.188 -0.974", "O 1.632 -0.750 0.677", "O -0.440 -2.447 0.164", "H 1.320 -0.023 0.081", "H 1.046 2.035 -0.749", "H 1.634 -0.306 2.015", "H 0.951 -1.460 0.555", "H -0.821 -1.778 -0.452", "H -0.211 -3.205 -0.395"], "saddle 1": ["F 0.678 -0.228 1.566", "Ge 1.421 0.291 -0.016", "F 2.083 1.807 0.776", "F 1.924 0.925 -1.663", "H 0.037 1.359 -0.314", "F 0.430 -1.028 -0.876", "O 2.895 -0.744 0.238", "O -2.077 -1.608 -0.111", "O -2.077 0.977 0.464", "H 3.512 -0.630 -0.501", "H -1.156 -1.532 -0.452", "H -2.202 -0.006 0.299", "H -2.619 -1.842 -0.881", "H -2.071 1.088 1.430", "H -0.778 1.169 0.043"], "the products' complex": ["F -2.353 0.914 -0.076", "Ge -1.380 -0.607 0.187", "F -0.320 -2.092 0.318", "F -2.301 -1.411 -1.165", "H 2.299 -1.126 0.241", "F -2.545 -1.239 1.430", "O -0.148 0.016 -1.355", "O -0.299 0.315 1.367", "O 1.123 2.017 -0.186", "H 0.399 0.817 -1.097", "H 2.080 1.882 -0.101", "H -0.636 0.246 -2.163", "H 0.319 -0.306 1.781", "H 0.720 1.534 0.579", "H 3.042 -0.960 0.239"], "saddle 2": ["F -2.513 -1.943 0.673", "Ge -1.089 -0.862 1.194", "F 0.437 0.283 1.550", "F -0.673 -1.928 2.636", "H -1.992 0.142 1.908", "F -1.582 0.458 -0.506", "O -0.055 -1.752 -0.017", "O 2.069 1.123 -0.333", "O 0.136 0.975 -2.025", "H 0.834 -1.367 -0.023", "H -0.726 0.699 -1.297", "H 2.369 2.027 -0.154", "H 1.524 0.857 0.452", "H 0.968 1.063 -1.435", "H 0.292 0.223 -2.622"], "intermediate 2": ["F -2.541 -1.910 0.645", "Ge -1.112 -0.825 1.152", "F 0.437 0.303 1.521", "F -0.672 -1.924 2.593", "H -1.988 0.122 1.984", "F -1.568 0.415 -0.414", "O -0.057 -1.765 -0.023", "O 2.033 1.131 -0.360", "O 0.148 0.973 -2.008", "H 0.845 -1.417 0.016", "H -0.638 0.704 -1.339", "H 2.320 2.042 -0.193", "H 1.498 0.859 0.435", "H 0.998 1.066 -1.396", "H 0.297 0.225 -2.613"], "saddle 3": ["F 1.421 -0.673 0.465", "Ge -0.239 -0.701 1.235", "F -0.391 1.113 0.900", "F -2.034 -0.744 1.617", "H -0.900 -1.016 -0.378", "F -0.164 -2.531 1.339", "O 0.639 2.174 -1.345", "O 0.320 -0.391 2.940", "O -0.034 -0.191 -2.323", "H 0.086 2.907 -1.657", "H 0.268 0.733 -2.069", "H 0.271 1.925 -0.466", "H 0.483 -1.233 3.391", "H 0.774 -0.693 -2.524", "H -0.500 -0.679 -1.124"], "held point 2": ["F -0.655 2.462 -2.446", "Ge -0.284 1.189 -1.304", "F -0.328 2.038 0.224", "F -1.770 0.270 -1.285", "H 0.978 0.426 -1.612", "F 0.488 -1.265 0.867", "O 2.513 0.347 1.057", "O -1.401 -0.108 2.219", "O -0.291 -2.526 -1.260", "H 1.728 -0.265 0.979", "H 2.130 1.236 1.047", "H -0.680 -0.564 1.702", "H -1.409 0.791 1.859", "H -1.025 -1.996 -1.603", "H 0.006 -2.035 -0.443"], "intermediate 3": ["F 1.102 0.131 3.030", "Ge 0.905 -0.964 1.565", "F -0.854 -0.632 1.611", "F 0.601 -1.883 -0.041", "H 1.550 -2.177 2.218", "F 1.806 0.246 0.601", "O -0.627 -0.920 -2.247", "O -1.921 0.880 -0.570", "O 0.348 2.522 -0.374", "H 0.033 -0.477 -2.801", "H -0.117 -1.289 -1.492", "H -1.741 0.407 0.262", "H -1.542 0.280 -1.255", "H 0.957 1.843 -0.035", "H -0.500 2.032 -0.472"], "saddle 4": ["F 2.987 1.172 -1.662", "Ge 1.376 0.683 -1.054", "F 0.720 0.434 -2.765", "F 1.900 1.093 0.720", "H 1.292 -0.794 -0.709", "F 0.505 2.243 -1.024", "O -1.189 0.054 -0.074", "O -0.166 0.678 2.401", "O -1.510 -2.621 -0.670", "H -1.896 0.674 -0.309", "H -1.445 -1.667 -0.431", "H -0.971 0.249 0.870", "H 0.004 -0.090 2.968", "H 0.679 0.836 1.924", "H -2.284 -2.944 -0.186"], "intermediate 4": ["F 2.021 2.499 0.546", "Ge 0.376 1.684 0.488", "F 1.093 0.105 1.260", "F 0.758 0.930 -1.123", "H -0.162 2.149 1.849", "F -0.381 3.105 -0.436", "O -1.454 0.643 0.215", "O -1.324 -1.687 -1.024", "O 1.070 -2.298 0.111", "H -1.896 0.462 1.060", "H -1.411 -0.237 -0.278", "H -1.237 -1.577 -1.984", "H -0.434 -1.999 -0.714", "H 1.160 -1.406 0.526", "H 1.821 -2.373 -0.496"], "saddle 5": ["F -1.446 -1.684 -2.054", "Ge -1.141 -1.067 -0.355", "F -1.538 0.626 -0.912", "F -2.858 -1.422 0.118", "H 0.509 -0.920 -0.986", "F -0.570 -2.746 0.134", "O 0.900 1.798 1.367", "O -0.646 -0.377 1.292", "O 1.606 1.077 -1.055", "H 0.334 2.585 1.395", "H 1.415 1.459 -0.140", "H 0.278 1.019 1.415", "H -0.305 -1.091 1.853", "H 2.549 0.840 -1.059", "H 0.912 -0.096 -1.013"]}, "run_times": ["search by a learned potential (OrbMol-v2) plus a model of solvation, 2 runs (10 to 15 atoms): 170 to 891 s each on 16 vCPUs (AMD EPYC, Intel Xeon).", "convergence of saddles, with the descents to their ends, by B3LYP-D4 in C-PCM water, in PySCF, 7 runs (15 atoms): 151 to 1,031 s each on 4 vCPUs (AMD EPYC, Intel Xeon).", "relaxation of the lowest candidates by B3LYP-D4 in C-PCM water, in PySCF, 11 runs (2 to 15 atoms): 12 to 526 s each on 4 vCPUs (AMD EPYC, Intel Xeon).", "vibrations by B3LYP-D4 in C-PCM water, in PySCF, 13 runs (15 atoms): 145 to 238 s each on 16 vCPUs (AMD EPYC, Intel Xeon).", "def2-TZVPD single points in PySCF, in four functionals in SMD water, and in ωB97M-V also in C-PCM and a vacuum, 18 runs (2 to 15 atoms): 5 to 355 s each on 4 vCPUs (AMD EPYC, Intel Xeon).", "search by a learned potential (OrbMol-v2) plus a model of solvation, 4 runs (2 to 5 atoms): 11 to 18 s each on 4 vCPUs (AMD EPYC).", "vibrations by B3LYP-D4 in C-PCM water, in PySCF, 5 runs (2 to 10 atoms): 4 to 75 s each on 4 vCPUs (AMD EPYC, Intel Xeon)."]}